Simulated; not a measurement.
{"formula": "C18H16FeNO3Re", "space_group": "P-1", "property": "electric field gradients and quadrupole couplings", "method": {"name": "r²SCAN+rVV10", "program": "dft", "known_error": "In our tests on 74 crystals, 83 quadrupole couplings of various elements lay typically 10% from the measured ones, and within 25% four times in five, though small ones can be far off."}, "notes": ["The gradients are for atoms at rest. Vzz is the tensor's principal value of largest size. A coupling is the size of eQVzz/h, for the isotope's tabulated quadrupole moment Q (Stone, IAEA, INDC(NDS)-0833, 2021). A site's number counts its element's sites in the structure's order. The gradients are calculated with harder PAW data than usual, which can change the gradients at elements other than Re by about a tenth.", "Spin–orbit coupling is left out, which can move the gradients at and beside Re. In our tests it moved some heavy elements' by next to nothing, and Bi's in Bi₂Se₃ by over half.", "Our tests had no ²H, and no ¹⁴N in a molecule. Where water or a CH₃, NH₃ or NH₄ group turns, a measured coupling is an average, and can be far smaller."], "caution": "The crystal's structure or ground state is in some doubt; see the notes after the results.", "structure": {"cell": {"a": 5.85, "b": 11.445, "c": 13.473, "alpha": 69.09, "beta": 75.63, "gamma": 74.98}, "sites": [["N", "2i", 0.1011, 0.1405, 0.366], ["H", "2i", 0.0014, 0.4616, 0.7628], ["H", "2i", 0.1057, 0.8641, 0.0065], ["H", "2i", 0.1191, 0.4117, 0.0867], ["H", "2i", 0.2384, 0.6299, 0.9831], ["H", "2i", 0.1943, 0.7329, 0.6911], ["H", "2i", 0.2696, 0.8325, 0.3801], ["H", "2i", 0.2332, 0.5369, 0.3992], ["H", "2i", 0.2628, 0.4266, 0.5297], ["H", "2i", 0.314, 0.541, 0.8304], ["H", "2i", 0.3286, 0.0317, 0.0525], ["H", "2i", 0.3321, 0.8877, 0.7419], ["H", "2i", 0.2997, 0.6468, 0.1361], ["H", "2i", 0.381, 1, 0.4244], ["H", "2i", 0.3695, 0.8431, 0.1832], ["H", "2i", 0.4679, 0.2036, 0.1088], ["H", "2i", 0.5149, 0.4338, 0.4233], ["Re", "2i", 0.223, 0.3038, 0.4038], ["Fe", "2i", 0.2405, 0.2886, 0.9284], ["C", "2i", -0.0047, 0.1793, 0.0233], ["C", "2i", 0.0735, 0.6963, 0.9655], ["C", "2i", 0.0393, 0.0411, 0.6878], ["C", "2i", 0.0955, 0.8299, 0.6782], ["C", "2i", 0.1117, 0.13, 0.7181], ["C", "2i", 0.1151, 0.3259, 0.0714], ["C", "2i", 0.1642, 0.928, 0.3607], ["C", "2i", 0.1719, 0.9163, 0.706], ["C", "2i", 0.1752, 0.4087, 0.7817], ["C", "2i", 0.182, 0.2025, 0.7459], ["C", "2i", 0.2268, 0.0213, 0.3858], ["C", "2i", 0.2263, 0.1245, 0.0536], ["C", "2i", 0.2801, 0.282, 0.7761], ["C", "2i", 0.2999, 0.2151, 0.0835], ["C", "2i", 0.3199, 0.4417, 0.443], ["C", "2i", 0.34, 0.4504, 0.8175], ["C", "2i", 0.4548, 0.6489, 0.1647], ["C", "2i", 0.491, 0.7533, 0.1886], ["O", "2i", 0.081, 0.6596, 0.5545], ["O", "2i", 0.3283, 0.3505, 0.2673], ["O", "2i", 0.3899, 0.1734, 0.4823]], "relaxed_in": "r²SCAN+rVV10", "starting_structure": "a measured one from the Crystallography Open Database"}, "values": {"sites": {"N": {"Vzz_1e21_V_per_m2": -6.46, "asymmetry": 0.14, "isotope": "14N", "quadrupole_coupling_size_MHz": 3.19, "highest_NQR_line_MHz": 2.51}, "H1": {"Vzz_1e21_V_per_m2": 2.85, "asymmetry": 0.06, "isotope": "2H", "quadrupole_coupling_size_MHz": 0.197, "highest_NQR_line_MHz": 0.151}, "H2": {"Vzz_1e21_V_per_m2": 2.87, "asymmetry": 0.06, "isotope": "2H", "quadrupole_coupling_size_MHz": 0.198, "highest_NQR_line_MHz": 0.152}, "H3": {"Vzz_1e21_V_per_m2": 2.87, "asymmetry": 0.05, "isotope": "2H", "quadrupole_coupling_size_MHz": 0.198, "highest_NQR_line_MHz": 0.151}, "H4": {"Vzz_1e21_V_per_m2": 2.87, "asymmetry": 0.06, "isotope": "2H", "quadrupole_coupling_size_MHz": 0.198, "highest_NQR_line_MHz": 0.152}, "H5": {"Vzz_1e21_V_per_m2": 2.72, "asymmetry": 0.08, "isotope": "2H", "quadrupole_coupling_size_MHz": 0.188, "highest_NQR_line_MHz": 0.144}, "H6": {"Vzz_1e21_V_per_m2": 2.77, "asymmetry": 0.07, "isotope": "2H", "quadrupole_coupling_size_MHz": 0.191, "highest_NQR_line_MHz": 0.147}, "H7": {"Vzz_1e21_V_per_m2": 2.74, "asymmetry": 0.01, "isotope": "2H", "quadrupole_coupling_size_MHz": 0.19, "highest_NQR_line_MHz": 0.143}, "H8": {"Vzz_1e21_V_per_m2": 2.74, "asymmetry": 0.02, "isotope": "2H", "quadrupole_coupling_size_MHz": 0.189, "highest_NQR_line_MHz": 0.143}, "H9": {"Vzz_1e21_V_per_m2": 2.88, "asymmetry": 0.06, "isotope": "2H", "quadrupole_coupling_size_MHz": 0.199, "highest_NQR_line_MHz": 0.152}, "H10": {"Vzz_1e21_V_per_m2": 2.89, "asymmetry": 0.06, "isotope": "2H", "quadrupole_coupling_size_MHz": 0.2, "highest_NQR_line_MHz": 0.153}, "H11": {"Vzz_1e21_V_per_m2": 2.81, "asymmetry": 0.06, "isotope": "2H", "quadrupole_coupling_size_MHz": 0.194, "highest_NQR_line_MHz": 0.149}, "H12": {"Vzz_1e21_V_per_m2": 2.86, "asymmetry": 0.05, "isotope": "2H", "quadrupole_coupling_size_MHz": 0.198, "highest_NQR_line_MHz": 0.151}, "H13": {"Vzz_1e21_V_per_m2": 2.64, "asymmetry": 0.06, "isotope": "2H", "quadrupole_coupling_size_MHz": 0.182, "highest_NQR_line_MHz": 0.139}, "H14": {"Vzz_1e21_V_per_m2": 2.9, "asymmetry": 0.05, "isotope": "2H", "quadrupole_coupling_size_MHz": 0.2, "highest_NQR_line_MHz": 0.153}, "H15": {"Vzz_1e21_V_per_m2": 2.89, "asymmetry": 0.05, "isotope": "2H", "quadrupole_coupling_size_MHz": 0.2, "highest_NQR_line_MHz": 0.153}, "H16": {"Vzz_1e21_V_per_m2": 2.67, "asymmetry": 0.01, "isotope": "2H", "quadrupole_coupling_size_MHz": 0.185, "highest_NQR_line_MHz": 0.139}, "Re": {"Vzz_1e21_V_per_m2": 32.9, "asymmetry": 0.19, "Vzz_axis": "at 81° to its shortest bond (to O)", "isotope": "187Re", "quadrupole_coupling_size_MHz": 1542, "highest_NQR_line_MHz": 459}, "Fe": {"Vzz_1e21_V_per_m2": 12.1, "asymmetry": 0.12}, "C1": {"Vzz_1e21_V_per_m2": 2.42, "asymmetry": 0.24}, "C2": {"Vzz_1e21_V_per_m2": 2.37, "asymmetry": 0.22}, "C3": {"Vzz_1e21_V_per_m2": 3.49, "asymmetry": 0.51}, "C4": {"Vzz_1e21_V_per_m2": 3.64, "asymmetry": 0.59}, "C5": {"Vzz_1e21_V_per_m2": -3.38, "asymmetry": 0.23}, "C6": {"Vzz_1e21_V_per_m2": 2.53, "asymmetry": 0.31}, "C7": {"Vzz_1e21_V_per_m2": 3.38, "asymmetry": 0.22}, "C8": {"Vzz_1e21_V_per_m2": 3.21, "asymmetry": 0.2}, "C9": {"Vzz_1e21_V_per_m2": 2.21, "asymmetry": 0.59}, "C10": {"Vzz_1e21_V_per_m2": -3.73, "asymmetry": 0.28}, "C11": {"Vzz_1e21_V_per_m2": 3.96, "asymmetry": 0.67}, "C12": {"Vzz_1e21_V_per_m2": 2.34, "asymmetry": 0.24}, "C13": {"Vzz_1e21_V_per_m2": 1.58, "asymmetry": 0.41}, "C14": {"Vzz_1e21_V_per_m2": 2.53, "asymmetry": 0.28}, "C15": {"Vzz_1e21_V_per_m2": -0.36, "asymmetry": 0.79}, "C16": {"Vzz_1e21_V_per_m2": 2.62, "asymmetry": 0.33}, "C17": {"Vzz_1e21_V_per_m2": 2.63, "asymmetry": 0.26}, "C18": {"Vzz_1e21_V_per_m2": 2.2, "asymmetry": 0.56}, "O1": {"Vzz_1e21_V_per_m2": 6.44, "asymmetry": 0.63, "isotope": "17O", "quadrupole_coupling_size_MHz": 3.98, "highest_NQR_line_MHz": 1.12}, "O2": {"Vzz_1e21_V_per_m2": 6.85, "asymmetry": 0.6, "isotope": "17O", "quadrupole_coupling_size_MHz": 4.24, "highest_NQR_line_MHz": 1.2}, "O3": {"Vzz_1e21_V_per_m2": 6.57, "asymmetry": 0.68, "isotope": "17O", "quadrupole_coupling_size_MHz": 4.06, "highest_NQR_line_MHz": 1.13}}}, "ground_state": {"method": "r²SCAN+rVV10", "program": "dft", "energy_above_hull_meV_per_atom": 268, "magnetic_order": "none"}, "notes_on_the_results": {"notes": ["By Löwdin's projections, Re's d orbitals hold 4.62 electrons, and dxy + dx²−y² − (dxz + dyz)/2 − dz² is −0.05, with z along the axis of Vzz. These counts move charge from anions to cations, so they compare only between sites with like neighbours, and to about 0.03 electron. A positive imbalance makes Vzz more positive, but uneven p orbitals, which aren't counted, often outweigh it.", "The remaining notes are on the crystal's structure and ground state.", "Its volume ends 5% smaller than in the measured structure from which it began. The calculation leaves out thermal and zero-point expansion.", "In our tests on crystals of molecules, so narrow a gap in r²SCAN+rVV10 was typically 40 to 50% narrower than HSE06's."]}, "run_times": {"this_property": ["r²SCAN+rVV10 single point with electric field gradients (80 atoms, 64 k-points, 800 eV cutoff): 3.9 min on 16 vCPUs (Intel Xeon).", "r²SCAN+rVV10 single point (80 atoms, 64 k-points): 2.1 min on 16 vCPUs (Intel Xeon).", "Together these used 95 vCPU-minutes."]}}